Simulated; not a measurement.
{"formula": "AgBiS2", "space_group": "R-3m", "property": "point defect", "of": {"defect": "interstitial Bi"}, "method": {"name": "r²SCAN supercell at one k-point, searched from several starting structures in PBEsol, corrected for its size, and set against HSE06's band edges", "program": "VASP 6.6.1, with our DFT code for the band edges and the permittivity, and pydefect 0.10.1 for the correction"}, "notes": ["Charges from +3 to +1 were calculated, in a supercell of 48 atoms whose images lie 10.5 Å apart. There, at one mean-value k-point, away from Γ, VASP relaxed 13 defect structures with PBEsol, and then, with r²SCAN, the best at each charge that the defect held. A relaxation stops, often at its first step in the second functional, once it is predicted to gain under 4 meV more in the first or 8 meV in the second, and that gain is counted. One that runs out of steps may have up to 50 meV left. The size correction (after Kumagai and Oba) uses a static permittivity of 34 to 116 by axis.", "Each charge's spin was chosen at a k-point that splits degenerate levels, and in PBEsol unless another came close there, so a higher one may be the true one. Only its likeliest places were calculated, so a lower one may have been missed. Only the nearest neighbours are listed, so longer bonds may be left out.", "The remaining notes are on the crystal's structure and ground state.", "A measured crystal that otherwise matches it is reported with a distortion to a lower symmetry, which the calculated one lacks.", "A real form can lie above another if it is made at high pressure or temperature. DFT can also misrank two forms, as r²SCAN puts rutile above anatase, and hcp Co above bcc.", "r²SCAN puts Cu's and Ag's filled d levels too high, so such a compound's gap is typically 0.6 to 1.1 eV too narrow, and can close.", "With spin–orbit coupling a gap in r²SCAN is usually too narrow, so it needn't be nearer the real one than the gap without."], "caution": "Some of these results are doubtful; see the notes after them.", "structure": {"cell": {"a": 4.027, "c": 19.014}, "sites": [["Ag", "3a", 0, 0, 0], ["Bi", "3b", 0, 0, 0.5], ["S", "6c", 0, 0, 0.2524]], "relaxed_in": "r²SCAN", "starting_structure": "a measured one from the Crystallography Open Database"}, "values": {"stable_charges": null, "transition_levels": null, "formation_energy_with_fermi_level_at_valence_band_top_eV": null, "formation_energy_with_fermi_level_in_mid_gap_eV": null}, "ground_state": {"method": "r²SCAN", "program": "our DFT code", "energy_above_hull_meV_per_atom": 10, "magnetic_order": "none"}, "notes_on_the_results": {"notes": ["The band edges are HSE06's, by our DFT code, 1.1 eV apart. Aligned by the mean electrostatic potential, HSE06's valence-band top lies 0.33 eV below r²SCAN's, and its conduction-band bottom level with r²SCAN's, whose gap is 0.77 eV with the supercell's settings. These values leave out spin–orbit coupling, which narrows the ground state's gap by 0.42 eV. Unless it is said below, a deep level stays put while those edges move, so its depth changes by that edge's shift.", "The defect's levels aren't settled, since at a charge of +2 and +1 the whole cell rearranged. Started from the same rearrangement, the perfect supercell gains nothing that matters in PBEsol, so the rearrangement is the defect's own, and reaches too far for this cell.", "The study goes on without counting those runs of the defect, so none of the numbers below is settled. As the Fermi level rises through the gap, the defect's charge goes from +3 to +1, then 0. (+3/+1) lies 0.71 eV above the valence-band top and 0.40 eV below the conduction-band bottom. It takes more than one electron at once (negative U), and there the charge +2 lies 0.21 eV higher. (+1/0) is shallow: no deeper state of its electron was found, and a hydrogen-like model with a calculated band mass of 0.27 free-electron masses binds it by under 0.01 eV.", "At a charge of +3, it has 5 S at 2.65 to 3.20 Å and 2 Ag at 2.96 to 3.15 Å, and one Ag atom has moved 1.8 Å away from it. At a charge of +1, it has 4 S at 2.68 to 3.13 Å, 1 Bi at 3.02 Å and 3 Ag at 3.05 to 3.15 Å, and one Bi atom has moved 1.5 Å away from it.", "Formation energy, not settled: 2.45 eV with the Fermi level in mid-gap (0.79 eV at the valence-band top and 3.31 eV at the conduction-band bottom), under the conditions of growth that favour the defect most, with a chemical potential, counted from the element at 0 K, of −0.52 eV for Bi, in equilibrium with elemental Ag, solid Ag₂S from the Materials Project and solid AgBi₃S₅ from the Materials Project. Under the conditions that favour it least, it costs 0.51 eV more. These energies put the crystal 8 meV per atom above its competing phases of other formulas, which is within the functional's error, so it is taken as level with them, which narrows the chemical potentials' range or fixes them.", "At a charge of +2 the defect can capture an electron from the conduction-band bottom, which frees 0.61 eV. Its luminescence isn't settled, since its levels aren't, so these numbers are only for information. The atoms then move, by 7.0 amu^½ Å in mass-weighted distance, and give 0.20 eV to phonons, so the emission peaks at 0.41 eV. Of that relaxation, 0.06 eV is the correction for the cell's size, mostly for the ions' polarisation beyond it. The motion and its forces are only those within the cell. By the forces that set off that motion, the phonons' mean energy is 23 meV, and so the Huang–Rhys factor is 8.6. That makes the band 0.16 eV wide at half its height in the cold, and 0.25 eV at 300 K. The two states' parabolas cross 0.21 eV up, which is the classical barrier to capture without light. Any error in HSE06's gap passes into these energies. This capture is at the level (+2/+1), 0.50 eV above the valence-band top and 0.61 eV below the conduction-band bottom. That isn't among the levels above, since the state at a charge of +2 misses being stable by 0.21 eV where it comes nearest. In that state, with one unpaired electron and 46% of the atoms' spin on two Bi, it has 4 S at 2.66 to 2.96 Å, 3 Ag at 3.09 to 3.20 Å and 1 Bi at 3.13 Å, and one Bi atom has moved 1.6 Å away from it.", "At a charge of +3, +2 and +1 at least one starting structure didn't settle, or rearranged the whole cell, and is left out. No run was made at a charge of 0, so a deeper state there isn't ruled out. No run was made at a negative charge, since the search stops where PBEsol shows no level of the defect's own for more electrons, so such a state isn't ruled out. The search stops at a charge of +3, though the defect has more electrons to lose. So a level may be missing, and the formation energy too high where the Fermi level is low.", "These further numbers aren't settled. Another state at a charge of +1 isn't counted, since the whole cell rearranged. If it is counted, then by r²SCAN's own states, at +3, +2 and +1, (+3/+1) lies 0.53 eV below the conduction-band bottom. A carrier in a wide orbital is counted from its band edge there, and moves with it from r²SCAN to HSE06. The energy of so spread an electron depends on the cell. At its one k-point, the perfect crystal's lowest empty level lies 0.12 eV above the conduction-band bottom.", "The remaining notes are on the crystal's structure and ground state.", "The crystal's relaxation began in space group P-3m1 with 12 atoms in the primitive cell, and ended within 0.03 Å of the higher symmetry of space group R-3m.", "The crystal lies 10 meV per atom above another structure of this formula, one from our own calculations in space group P3_121."], "on_the_method": {"known_error": "This sort of defect wasn't checked systematically, but donors' levels deeper than 0.1 eV were 0.4 eV from measured ones on average, and anion vacancies' 0.6 eV; formation energies were 0.5 eV off for Schottky and Frenkel pairs, nearly all in halides, and a like calculation of neutral oxygen vacancies was 0.8 eV off."}}, "run_times": {"this_property": ["Our DFT code, r²SCAN single point (4 atoms, 108 k-points): 5 s on 4 vCPUs (AMD EPYC).", "Our DFT code, HSE06 single point with band energies (4 atoms, 196 k-points, bands at 6 k-points): 70 s on 16 vCPUs (AMD EPYC).", "Our DFT code, HSE06 single point (4 atoms, 196 k-points): 15 s on 16 vCPUs (AMD EPYC).", "Our DFT code, r²SCAN single point with band energies (4 atoms, 196 k-points, bands at 4 k-points): 6 s on 4 vCPUs (AMD EPYC).", "Our DFT code, r²SCAN DFPT Γ-point phonons, permittivity and Born charges with their ground state (4 atoms, 196 k-points, 784-point k-mesh for the density and further k-points of its own for the field's response): 71 s on 4 vCPUs (AMD EPYC).", "Our DFT code, r²SCAN DFPT Γ-point phonons with their ground state (4 atoms, 864 k-points): 16 s on 16 vCPUs (AMD EPYC).", "pydefect, finite-size charge corrections, 19 runs: 2 to 3 s each on 4 vCPUs, summing to 40 s.", "Its runs, timed or not, include those on the perfect crystal, and any on an element, but not those behind its hull of competing phases."]}}